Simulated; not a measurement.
{"formula": "Y2CoCu", "space_group": "P2_1/m", "property": "relaxed structure and formation energy", "method": {"name": "r²SCAN", "program": "dft", "known_error": "On magnetic metals in our tests, it missed measured formation enthalpies by 0.08 eV per atom and volumes by 2% on average. Its competing phases and elements may have used any of our builds. Put on one zero, their energies agreed within 0.13 meV per atom in nine of ten, but about one magnetic run in fifty ended in another state."}, "notes": ["A learned potential took the relaxation's first steps, and DFT finished it. No distortion of lower symmetry was looked for, except any that an order of spins or orbitals brings, so the crystal may be unstable against one.", "The hull is built from a list of measured and predicted phases of these elements, in the same method. Most of those were relaxed by a learned potential and then loosely by DFT, which in a few left the potential's cell as it was.", "In our tests the cohesive energies of 22 transition metals missed by 0.4 eV per atom on average, and a compound carries its elements' errors in proportion.", "The states at the Fermi level are averaged over about 0.1 eV.", "A label such as Y1 counts that element's sites, in the structure's order.", "The formation energy is relative to hcp Y (ferromagnetic in r²SCAN, unlike the real metal; the moments lower that metal by about 40 meV per Y atom), ferromagnetic fcc Co (lower in r²SCAN than its usual form) and fcc Cu.", "r²SCAN puts the magnetic metals Cr, Fe and Co too low in energy beside many of their compounds, so one that has been made can seem unstable, most of all where that element is among its competing phases. In our tests, the formation energies of CoSb, Co₂P, Zr₂Co, HfCo₂, FeGe, FeSi and Cr₃Si lay about 0.1 to 0.2 eV per atom above measured ones, but those of Pt's alloys with Cr or Fe (CrPt₃, FePt, FePt₃ and Fe₃Pt) lay about as far below.", "r²SCAN can give a metal moments that are too large, or that the real one lacks, and can choose the wrong order."], "values": {"formation_energy_eV_per_atom": -0.115, "energy_above_hull_meV_per_atom": 65, "cohesive_energy_eV_per_atom": 4.33, "band_gap_eV": 0.0, "states_at_fermi_level_per_eV_per_atom": 0.71, "unenhanced_sommerfeld_coefficient_mJ_per_K2_per_mol_of_atoms": 1.68, "density_g_per_cm3": 5.88, "volume_Å3_per_atom": 21.2, "magnetic_order": "antiferromagnetic", "kind_of_order_is_decided_in_this_method": true, "net_moment_μB_per_formula_unit": 0.0, "dimensions_of_bonding": 3, "is_polar": false, "nearest_neighbours_Å": {"Co–Cu": 2.44, "Y–Co": 2.89}, "neighbours": {"Y1": "4 Co (2 at 2.89, 1 at 3.04 and 1 at 3.18 Å), 3 Cu (2 at 2.95 and 1 at 2.98 Å) and 6 Y (2 at 3.60, 2 at 3.64 and 2 at 3.66 Å)", "Y2": "3 Co (2 at 2.89 and 1 at 2.97 Å), 4 Cu (2 at 2.93, 1 at 3.00 and 1 at 3.14 Å) and 6 Y (2 at 3.62, 2 at 3.64 and 2 at 3.74 Å)", "Co": "2 Cu at 2.44 Å (108° apart) and 7 Y at 2.89 to 3.18 Å", "Cu": "2 Co at 2.44 Å (108° apart) and 7 Y at 2.93 to 3.14 Å"}, "shortest_distances_of_other_pairs_Å": {"Co–Co": 3.96, "Cu–Cu": 3.96}, "lowest_mixture_of_other_formulas": [{"formula": "YCo", "space_group": "R-3m", "share_of_atoms": 0.5, "formation_energy_eV_per_atom": -0.116, "structure_is_from": "the Materials Project"}, {"formula": "YCu", "space_group": "Pnma", "share_of_atoms": 0.5, "formation_energy_eV_per_atom": -0.242, "structure_is_from": "the Materials Project"}], "energy_above_that_mixture_meV_per_atom": 65}, "structure": {"cell": {"a": 5.779, "b": 3.957, "c": 7.934, "beta": 110.8}, "sites": [["Y", "2e", 0.2149, 0.25, 0.4353], ["Y", "2e", 0.2199, 0.25, 0.9239], ["Co", "2e", 0.6269, 0.25, 0.2808], ["Cu", "2e", 0.6387, 0.25, 0.7844]], "relaxed_in": "r²SCAN", "before_relaxation": {"source": "a calculated one from the Alexandria database", "space_group": "P2_1/m", "cell": {"a": 5.606, "b": 4.098, "c": 7.75, "beta": 110.62}, "sites": [["Y", "2e", 0.2148, 0.25, 0.4377], ["Y", "2e", 0.223, 0.25, 0.9215], ["Co", "2e", 0.6355, 0.25, 0.2817], ["Cu", "2e", 0.6424, 0.25, 0.7857]]}}, "notes_on_the_results": {"notes": ["Another structure of this formula, one built by analogy in space group Fm-3m, lies 11 meV per atom below the crystal. That structure has a formation energy of −0.126 eV per atom and 20.2 Å³ per atom, and is listed with 4 atoms in its primitive cell. On its own mesh of k-points, that structure's gap is zero in r²SCAN.", "The relaxed crystal is itself among the listed phases, one from Alexandria."]}, "run_times": {"relaxation_and_ground_state": ["The learned potential PET-OMat, first guess at the structure, which DFT may not use (8 atoms): 7 s on 4 vCPUs (Intel Xeon).", "r²SCAN single point, 17 runs: from 26 s (8 atoms, 288 k-points, spin-polarised, light settings) to 2.6 min (16 atoms, 140 k-points, spin-polarised, light settings) on 4 vCPUs, summing to 17 min.", "r²SCAN single point, 2 runs (16 atoms, 144 k-points, spin-polarised, light settings): 4 s each on one H100 GPU.", "r²SCAN relaxation (8 atoms, 240 k-points, spin-polarised, 6 steps): 2.0 min on 4 vCPUs (Intel Xeon 6975P-C).", "r²SCAN relaxation (8 atoms, 240 k-points, spin-polarised, 5 steps): 6 s on one H100 GPU.", "r²SCAN single point with band energies (8 atoms, 560 k-points, bands at 366 k-points, spin-polarised): 3.9 min on 4 vCPUs (Intel Xeon 6975P-C).", "Together these used 93 vCPU-minutes and 13 s of an H100."]}}